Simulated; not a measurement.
{"formula": "CaRh2Al9", "space_group": "I4_1/amd", "property": "relaxed structure and formation energy", "method": {"name": "r²SCAN", "program": "dft", "known_error": "On alloys and other crystals with few anions or none in our tests, it missed measured formation enthalpies by 0.05 eV per atom and volumes by 1.5% on average. Its competing phases and elements may have used any of our builds. Put on one zero, their energies agreed within 0.13 meV per atom in nine of ten, but about one magnetic run in fifty ended in another state."}, "notes": ["A learned potential took the relaxation's first steps, and DFT finished it. No distortion of lower symmetry was looked for, except any that an order of spins or orbitals brings, so the crystal may be unstable against one.", "The hull is built from a list of measured and predicted phases of these elements, in the same method. Most of those were relaxed by a learned potential and then loosely by DFT, which in a few left the potential's cell as it was.", "In our tests the cohesive energies of 22 transition metals missed by 0.4 eV per atom on average, and a compound carries its elements' errors in proportion.", "The states at the Fermi level are averaged over about 0.1 eV.", "A label such as Al1 counts that element's sites, in the structure's order.", "The formation energy is relative to fcc Ca, fcc Rh and fcc Al."], "values": {"formation_energy_eV_per_atom": -0.558, "energy_above_hull_meV_per_atom": 43, "cohesive_energy_eV_per_atom": 4.33, "band_gap_eV": 0.0, "states_at_fermi_level_per_eV_per_atom": 0.37, "unenhanced_sommerfeld_coefficient_mJ_per_K2_per_mol_of_atoms": 0.87, "density_g_per_cm3": 4.09, "volume_Å3_per_atom": 16.52, "magnetic_order": "none", "dimensions_of_bonding": 3, "is_polar": false, "nearest_neighbours_Å": {"Rh–Al": 2.58, "Ca–Al": 3.3}, "neighbours": {"Ca": "18 Al (8 at 3.30, 2 at 3.42 and 8 at 3.51 Å) and 4 Rh at 3.72 Å", "Rh": "10 Al (4 at 2.58, 4 at 2.59 and 2 at 2.82 Å) and 2 Ca at 3.72 Å", "Al1": "4 Rh at 2.82 Å, 8 Al at 2.84 Å and 2 Ca at 3.42 Å", "Al2": "2 Rh at 2.58 and 2.59 Å, 8 Al at 2.64 to 2.88 Å and 2 Ca at 3.30 and 3.51 Å"}, "lowest_mixture_of_other_formulas": [{"formula": "CaRh2Al10", "space_group": "Cmcm", "share_of_atoms": 0.833, "formation_energy_eV_per_atom": -0.566, "structure_is_from": "Alexandria"}, {"formula": "Ca3Rh4Al12", "space_group": "P6_3/mmc", "share_of_atoms": 0.122, "formation_energy_eV_per_atom": -0.768}, {"formula": "Rh2Al5", "space_group": "P6_3/mmc", "share_of_atoms": 0.045, "formation_energy_eV_per_atom": -0.797, "structure_is_from": "the Materials Project"}], "energy_above_that_mixture_meV_per_atom": 43}, "structure": {"origin_choice": 2, "cell": {"a": 10.76, "c": 6.849}, "sites": [["Ca", "4a", 0, 0.75, 0.125], ["Rh", "8d", 0, 0, 0.5], ["Al", "4b", 0, 0.25, 0.375], ["Al", "32i", 0.1226, 0.0502, 0.1854]], "relaxed_in": "r²SCAN", "before_relaxation": {"source": "a calculated one from the Alexandria database", "space_group": "I4_1/amd", "origin_choice": 2, "cell": {"a": 10.841, "c": 6.877}, "sites": [["Ca", "4a", 0, 0.75, 0.125], ["Rh", "8d", 0, 0, 0.5], ["Al", "4b", 0, 0.25, 0.375], ["Al", "32i", 0.1218, 0.0511, 0.1837]]}}, "notes_on_the_results": {"notes": ["Another structure of this formula, one built by analogy with a form of CaCo₂Al₉, in space group P6/mmm, lies 15 meV per atom above the crystal.", "No lower state came from starting with parallel or opposed spins."]}, "run_times": {"relaxation_and_ground_state": ["The learned potential PET-MAD, first guess at the structure, which DFT may not use (24 atoms): 11 s on 4 vCPUs (AMD EPYC).", "r²SCAN single point, 2 runs (24 atoms): 13 s (96 k-points, light settings) and 25 s (32 k-points, spin-polarised) on 4 vCPUs (AMD EPYC).", "r²SCAN single point, 9 runs: from 9 s (24 atoms, 96 k-points, spin-polarised, light settings) to 67 s (48 atoms, 108 k-points, spin-polarised, light settings) on 16 vCPUs (AMD EPYC), summing to 3.4 min.", "r²SCAN relaxation (24 atoms, 96 k-points, 5 steps): 13 s on 16 vCPUs (AMD EPYC).", "r²SCAN single point with band energies (24 atoms, 108 k-points, bands at 81 k-points): 20 s on 16 vCPUs (AMD EPYC).", "Together these used 66 vCPU-minutes."]}}